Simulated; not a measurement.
{"formula": "La2AgAl3Ge4", "space_group": "P-4m2", "property": "Bader charges", "method": {"name": "r²SCAN, with Bader's analysis of the density", "program": "our DFT code", "known_error": "In our tests on over 100 crystals, our DFT code's and VASP's mean charges of an element differed by 0.01 e in the median, and by about 0.3 e at most, in perchlorates, where our DFT code's match a calculation with all the electrons."}, "notes": ["Sites are numbered by element in the order of the structure's list, and are given only where an element's atoms differ by 0.05 e or more.", "A Bader charge is not an oxidation state: in a salt it's usually smaller, and in an alloy it also counts how the atoms share the space.", "Our own script averages the atoms' charges, and gives any maximum of the density on a bond between two like atoms of a non-metal or metalloid to those atoms.", "Electrons between the atoms, as in an electride, count as an atom's unless the density has a maximum there."], "values": {"mean_charges_e": {"La": 1.53, "Ag": -0.37, "Al": 1.32, "Ge": -1.66}, "charges_of_unlike_sites_e": {"Al1": 0.91, "Al2": 1.52, "Ge1": -1.75, "Ge2": -1.76, "Ge3": -1.56}, "mean_basin_volumes_Å3": {"La": 23.3, "Ag": 20.9, "Al": 11.0, "Ge": 27.9}}, "structure": {"cell": {"a": 4.686, "c": 9.655}, "sites": [["La", "2g", 0, 0.5, 0.2547], ["Ag", "1a", 0, 0, 0], ["Al", "1b", 0.5, 0.5, 0], ["Al", "2g", 0, 0.5, 0.6104], ["Ge", "1c", 0.5, 0.5, 0.5], ["Ge", "1d", 0, 0, 0.5], ["Ge", "2g", 0, 0.5, 0.8675]], "relaxed_in": "r²SCAN", "starting_structure": "a calculated one from the Alexandria database"}, "ground_state": {"method": "r²SCAN", "program": "our DFT code", "energy_above_hull_meV_per_atom": 116, "magnetic_order": "none"}, "run_times": {"this_property": ["Our DFT code, r²SCAN single point with Bader charges (10 atoms, 432 k-points): 55 s on 4 vCPUs (Intel Xeon)."]}}